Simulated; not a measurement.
{"formula": "Ra2YbBiO6", "space_group": "Fm-3m", "property": "electric field gradients and quadrupole couplings", "method": {"name": "r²SCAN", "program": "dft", "known_error": "In our tests on 74 crystals, none a known magnet or with a U, 83 quadrupole couplings lay typically 10% from the measured ones, but small ones can be far off, and in four salts with nearly degenerate d orbitals Fe's Mössbauer splittings were mostly 1.6 to 3 times too large."}, "notes": ["The gradients are for atoms at rest. Vzz is the tensor's principal value of largest size. A coupling is the size of eQVzz/h, for the isotope's tabulated quadrupole moment Q (Stone, IAEA, INDC(NDS)-0833, 2021).", "Spin–orbit coupling is left out, which can move the gradients at and beside Yb and Bi. In our tests it moved some heavy elements' by next to nothing, and Bi's in Bi₂Se₃ by over half.", "We haven't compared a gradient at Ra with measurement, so the known error doesn't cover it.", "The gradients are those of the magnetic state, whose order, uneven filling of the orbitals or slight distortion can give a site a gradient or an asymmetry that the structure's symmetry forbids. Where it makes a site's atoms differ, the largest is given. An NQR line leaves out the hyperfine field of that order, which would split it.", "The remaining notes are on the crystal's structure and ground state.", "Nearly all the compounds of Ra from which the hull is built are copies of like elements' compounds, so a missing competing phase is likelier than usual.", "r²SCAN binds trivalent Yb too weakly, by about 0.6 eV for each Yb atom beyond its usual error, and divalent YbCl₂ by 0.4, in our tests against measurement. It also puts Yb's filled 4f levels too high, which narrows the gap of a compound of divalent Yb or closes it.", "Beside the open 4f shell of trivalent Ce, Eu or Yb, the gap in r²SCAN usually opens at the 4f levels, and was 4 to 8 times too narrow in our tests on five oxides.", "With spin–orbit coupling a gap in r²SCAN is usually too narrow, so it needn't be nearer the real one than the gap without.", "r²SCAN can choose the wrong magnetic order, or give one to a crystal that really has none."], "caution": "The crystal's structure or ground state is in some doubt; see the notes after the results.", "values": {"sites": {"Ra": {"Vzz_1e21_V_per_m2": -0.34, "asymmetry": 0.4}, "Yb": {"Vzz_1e21_V_per_m2": null}, "Bi": {"Vzz_1e21_V_per_m2": null}, "O": {"Vzz_1e21_V_per_m2": 8.93, "asymmetry": 0.03, "Vzz_axis": "along ⟨100⟩ (along its bonds to Bi and Yb)", "isotope": "17O", "quadrupole_coupling_size_MHz": 5.53, "highest_NQR_line_MHz": 1.66}}}, "structure": {"cell": {"a": 8.632}, "sites": [["Ra", "8c", 0.25, 0.25, 0.25], ["Yb", "4a", 0, 0, 0], ["Bi", "4b", 0.5, 0.5, 0.5], ["O", "24e", 0.2554, 0, 0]], "relaxed_in": "r²SCAN", "starting_structure": "a guess, made by putting other elements into another crystal's structure, with its cell estimated from like compounds, by learned potentials and a fit to DFT's volumes"}, "ground_state": {"method": "r²SCAN", "program": "dft", "energy_above_hull_meV_per_atom": 0, "magnetic_order": "antiferromagnetic", "kind_of_order_is_decided_in_this_method": false}, "notes_on_the_results": {"notes": ["In 10²¹ V/m², Vzz comes out as −2.44 (asymmetry 0.29) at Yb. That isn't given as a value, since the f shell may be partly filled, and this calculation can't be relied on for which of its orbitals are filled.", "In 10²¹ V/m², Vzz comes out as −0.46 (asymmetry 0.55) at Bi. That isn't given as a value, since this run lacks the harder PAW data that we use for that element.", "Among the atoms of O, Vzz lies along 3 different directions.", "By Löwdin's projections, O's p orbital along the axis of Vzz holds 1.51 electrons, and the two across it 1.74 each on average. These counts move charge from anions to cations, so they compare only between sites with like neighbours, and to about 0.03 electron. In our tests such counts followed large changes of a gradient, but not always those of about 10%.", "The remaining notes are on the crystal's structure and ground state.", "The crystal's relaxation began in space group R-3 with 10 atoms in the primitive cell, and ended within 0.03 Å of the higher symmetry of space group Fm-3m.", "The magnetic order is undecided, since the lowest states are too close to rank with confidence.", "The gap depends on the order: in r²SCAN and on the same k-points, another state, with a net moment of 1.0 μB per formula unit, has a gap that is 0.13 eV narrower."]}, "run_times": {"this_property": ["r²SCAN single point with electric field gradients (20 atoms, 108 k-points, spin-polarised): 6.0 min on 16 vCPUs (Intel Xeon).", "r²SCAN single point (20 atoms, 108 k-points, spin-polarised): 5.8 min on 16 vCPUs (Intel Xeon).", "Together these used 3.2 vCPU-hours."]}}